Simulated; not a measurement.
{"formula": "Rb2NaAlH6", "space_group": "Fm-3m", "property": "Bader charges", "method": {"name": "r²SCAN, with Bader's analysis of the density", "program": "our DFT code", "known_error": "In our tests on over 100 crystals, our DFT code's and VASP's mean charges of an element differed by 0.01 e in the median, and by about 0.3 e at most, in perchlorates, where our DFT code's match a calculation with all the electrons."}, "notes": ["A Bader charge is not an oxidation state: in a salt it's usually smaller, and in an alloy it also counts how the atoms share the space.", "Our own script averages the atoms' charges, and gives any maximum of the density on a bond between two like atoms of a non-metal or metalloid to those atoms.", "The remaining notes are on the crystal's structure and ground state.", "The gap in r²SCAN is typically 20 to 30% too narrow, by our tests."], "structure": {"cell": {"a": 8.274}, "sites": [["Rb", "8c", 0.25, 0.25, 0.25], ["Na", "4a", 0, 0, 0], ["Al", "4b", 0.5, 0.5, 0.5], ["H", "24e", 0.2851, 0, 0]], "relaxed_in": "r²SCAN", "starting_structure": "a calculated one from the Alexandria database"}, "values": {"mean_charges_e": {"Rb": 0.78, "Na": 0.84, "Al": 2.33, "H": -0.79}, "mean_basin_volumes_Å3": {"Rb": 25.3, "Na": 10.0, "Al": 4.8, "H": 12.7}}, "ground_state": {"method": "r²SCAN", "program": "our DFT code", "energy_above_hull_meV_per_atom": 0, "magnetic_order": "none"}, "run_times": {"this_property": ["Our DFT code, r²SCAN single point with Bader charges (10 atoms, 7×7×7 k-mesh): 7 s on 4 vCPUs (Intel Xeon)."]}}